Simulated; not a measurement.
{"series": "A metal's adatom takes a ligand from the terrace and desorbs (the metal and its face: Cu on Cu(100); the atoms of that element that it already has: 1; its other ligands, which are O atoms: 0; the atoms of that element on the cell's terrace: 4)", "what_changes": "the element that it takes", "about": "These values are gathered from the members' own records, and the series may have further members that aren't given here. A pair of members is compared in the methods that have both. The methods disagree on it if two put it in opposite orders, each by more than any stated margin, and it's otherwise too close to tell if one is within that margin. Signs are counted likewise. A percentage is null where the mean size is within the margin. Agreement between methods doesn't show that they're right.", "quantities": [{"quantity": "the barrier to the ligand's uptake, from the lowest earlier minimum, in eV", "methods_and_checks": ["Plane-wave PAW DFT on slabs in the DFT code, with no zero-point terms. A learned potential proposed the structures, r²SCAN+rVV10 converged them, and any other method is a single point on those. This sort of step hasn't been checked against measurements. In a related check of 14 measured bonds of H, O, Cl and I atoms to metals, r²SCAN+rVV10 overbound by a mean 12% (28% in the four with a halogen), where RPBE erred by 5%. RPBE has no dispersion term, so can put a state that dispersion binds, as it does a large adsorbed molecule, far too high. The methods' agreement is therefore also counted without it. Each member's path starts from just one arrangement. So a difference of several tenths of an eV, or as much as a barrier itself, may only reflect the side from which the ligand comes, or a missed path."], "members": [{"member": "F", "note": "Its own record lists a doubt.", "r²SCAN+rVV10": 0.19, "rev-vdW-DF2": 0.17, "RPBE": 0.14}, {"member": "Cl", "note": "Its own record lists a doubt. The barrier's saddle is that of the approach across the terrace, with the new bond's atoms still 4.2 Å apart. The new bond forms over another saddle than the barrier's, which r²SCAN+rVV10 puts at +0.19 eV from the surface before the step.", "r²SCAN+rVV10": 0.36, "rev-vdW-DF2": 0.31, "RPBE": 0.29}, {"member": "Br", "note": "Its own record lists a doubt. It counts from a form of the surface 0.12 eV below the prepared one. The barrier's saddle is that of the approach across the terrace, with the new bond's atoms still 4.2 Å apart.", "r²SCAN+rVV10": 0.37, "rev-vdW-DF2": 0.31, "RPBE": 0.3}, {"member": "I", "note": "Its own record lists a doubt. Its path ends 0.35 eV above the lowest adsorbed product found.", "r²SCAN+rVV10": 0.02, "rev-vdW-DF2": 0.01, "RPBE": 0.0}], "agreement": {"margin": 0.03, "all methods but RPBE": {"on_each_member's_sign": {"agree": 3, "disagree": 0, "too_close_to_tell": 1}, "on_each_pair's_order": {"agree": 5, "disagree": 0, "too_close_to_tell": 1}}, "all methods": {"on_each_member's_sign": {"agree": 3, "disagree": 0, "too_close_to_tell": 1}, "on_each_pair's_order": {"agree": 5, "disagree": 0, "too_close_to_tell": 1}}, "rev-vdW-DF2 against r²SCAN+rVV10": {"on_each_member's_sign": {"agree": 3, "disagree": 0, "too_close_to_tell": 1}, "on_each_pair's_order": {"agree": 5, "disagree": 0, "too_close_to_tell": 1}, "mean_difference": -0.035, "mean_absolute_difference_as_percent_of_the_mean_size": 14.9, "mean_absolute_difference_in_changes_between_members_as_percent_of_their_mean_size": 14.8}, "RPBE against r²SCAN+rVV10": {"on_each_member's_sign": {"agree": 3, "disagree": 0, "too_close_to_tell": 1}, "on_each_pair's_order": {"agree": 5, "disagree": 0, "too_close_to_tell": 1}, "mean_difference": -0.0525, "mean_absolute_difference_as_percent_of_the_mean_size": 22.3, "mean_absolute_difference_in_changes_between_members_as_percent_of_their_mean_size": 13.9}}}, {"quantity": "the reaction energy of the ligand's uptake, to the lowest adsorbed product found, in eV", "methods_and_checks": ["Plane-wave PAW DFT on slabs in the DFT code, with no zero-point terms. A learned potential proposed the structures, r²SCAN+rVV10 converged them, and any other method is a single point on those. This sort of step hasn't been checked against measurements. In a related check of 14 measured bonds of H, O, Cl and I atoms to metals, r²SCAN+rVV10 overbound by a mean 12% (28% in the four with a halogen), where RPBE erred by 5%. RPBE has no dispersion term, so can put a state that dispersion binds, as it does a large adsorbed molecule, far too high. The methods' agreement is therefore also counted without it."], "members": [{"member": "F", "note": "Its own record lists a doubt.", "r²SCAN+rVV10": -0.18, "rev-vdW-DF2": -0.24, "RPBE": -0.35}, {"member": "Cl", "note": "Its own record lists a doubt.", "r²SCAN+rVV10": 0.01, "rev-vdW-DF2": -0.05, "RPBE": -0.14}, {"member": "Br", "note": "Its own record lists a doubt. It counts from a form of the surface 0.12 eV below the prepared one.", "r²SCAN+rVV10": 0.05, "rev-vdW-DF2": 0.02, "RPBE": -0.02}, {"member": "I", "note": "Its own record lists a doubt.", "r²SCAN+rVV10": -0.36, "rev-vdW-DF2": -0.31, "RPBE": -0.39}], "agreement": {"margin": 0.03, "all methods but RPBE": {"on_each_member's_sign": {"agree": 2, "disagree": 0, "too_close_to_tell": 2}, "on_each_pair's_order": {"agree": 6, "disagree": 0}}, "all methods": {"on_each_member's_sign": {"agree": 2, "disagree": 0, "too_close_to_tell": 2}, "on_each_pair's_order": {"agree": 6, "disagree": 0}}, "rev-vdW-DF2 against r²SCAN+rVV10": {"on_each_member's_sign": {"agree": 2, "disagree": 0, "too_close_to_tell": 2}, "on_each_pair's_order": {"agree": 6, "disagree": 0}, "mean_difference": -0.025, "mean_absolute_difference_as_percent_of_the_mean_size": 33.3, "mean_absolute_difference_in_changes_between_members_as_percent_of_their_mean_size": 25.4}, "RPBE against r²SCAN+rVV10": {"on_each_member's_sign": {"agree": 2, "disagree": 0, "too_close_to_tell": 2}, "on_each_pair's_order": {"agree": 6, "disagree": 0}, "mean_difference": -0.105, "mean_absolute_difference_as_percent_of_the_mean_size": 70.0, "mean_absolute_difference_in_changes_between_members_as_percent_of_their_mean_size": 35.2}}}, {"quantity": "the desorption energy of the lowest adsorbed product found, in eV", "methods_and_checks": ["Plane-wave PAW DFT on slabs in the DFT code, with no zero-point terms. A learned potential proposed the structures, r²SCAN+rVV10 converged them, and any other method is a single point on those. This sort of step hasn't been checked against measurements. In a related check of 14 measured bonds of H, O, Cl and I atoms to metals, r²SCAN+rVV10 overbound by a mean 12% (28% in the four with a halogen), where RPBE erred by 5%. RPBE has no dispersion term, so can put a state that dispersion binds, as it does a large adsorbed molecule, far too high. The methods' agreement is therefore also counted without it."], "members": [{"member": "F", "note": "Its own record lists a doubt.", "r²SCAN+rVV10": 3.42, "rev-vdW-DF2": 2.98, "RPBE": 2.12}, {"member": "Cl", "note": "Its own record lists a doubt.", "r²SCAN+rVV10": 3.81, "rev-vdW-DF2": 3.3, "RPBE": 2.1}, {"member": "Br", "note": "Its own record lists a doubt.", "r²SCAN+rVV10": 3.89, "rev-vdW-DF2": 3.29, "RPBE": 1.92}, {"member": "I", "note": "Its own record lists a doubt.", "r²SCAN+rVV10": 4.23, "rev-vdW-DF2": 3.56, "RPBE": 1.94}], "agreement": {"margin": 0.03, "all methods but RPBE": {"on_each_member's_sign": {"agree": 4, "disagree": 0}, "on_each_pair's_order": {"agree": 5, "disagree": 0, "too_close_to_tell": 1}}, "all methods": {"on_each_member's_sign": {"agree": 4, "disagree": 0}, "on_each_pair's_order": {"agree": 0, "disagree": 4, "too_close_to_tell": 2}}, "rev-vdW-DF2 against r²SCAN+rVV10": {"on_each_member's_sign": {"agree": 4, "disagree": 0}, "on_each_pair's_order": {"agree": 5, "disagree": 0, "too_close_to_tell": 1}, "mean_difference": -0.555, "mean_absolute_difference_as_percent_of_the_mean_size": 14.5, "mean_absolute_difference_in_changes_between_members_as_percent_of_their_mean_size": 31.1}, "RPBE against r²SCAN+rVV10": {"on_each_member's_sign": {"agree": 4, "disagree": 0}, "on_each_pair's_order": {"agree": 0, "disagree": 4, "too_close_to_tell": 2}, "mean_difference": -1.82, "mean_absolute_difference_as_percent_of_the_mean_size": 47.4, "mean_absolute_difference_in_changes_between_members_as_percent_of_their_mean_size": 128.7}}}, {"quantity": "the reaction energy, to the product in the gas, in eV", "methods_and_checks": ["Plane-wave PAW DFT on slabs in the DFT code, with no zero-point terms. A learned potential proposed the structures, r²SCAN+rVV10 converged them, and any other method is a single point on those. This sort of step hasn't been checked against measurements. In a related check of 14 measured bonds of H, O, Cl and I atoms to metals, r²SCAN+rVV10 overbound by a mean 12% (28% in the four with a halogen), where RPBE erred by 5%. RPBE has no dispersion term, so can put a state that dispersion binds, as it does a large adsorbed molecule, far too high. The methods' agreement is therefore also counted without it."], "members": [{"member": "F", "note": "Its own record lists a doubt.", "r²SCAN+rVV10": 3.24, "rev-vdW-DF2": 2.73, "RPBE": 1.77}, {"member": "Cl", "note": "Its own record lists a doubt.", "r²SCAN+rVV10": 3.82, "rev-vdW-DF2": 3.25, "RPBE": 1.96}, {"member": "Br", "note": "Its own record lists a doubt. It counts from a form of the surface 0.12 eV below the prepared one.", "r²SCAN+rVV10": 3.94, "rev-vdW-DF2": 3.31, "RPBE": 1.9}, {"member": "I", "note": "Its own record lists a doubt.", "r²SCAN+rVV10": 3.86, "rev-vdW-DF2": 3.24, "RPBE": 1.55}], "agreement": {"margin": 0.03, "all methods but RPBE": {"on_each_member's_sign": {"agree": 4, "disagree": 0}, "on_each_pair's_order": {"agree": 5, "disagree": 0, "too_close_to_tell": 1}}, "all methods": {"on_each_member's_sign": {"agree": 4, "disagree": 0}, "on_each_pair's_order": {"agree": 3, "disagree": 3}}, "rev-vdW-DF2 against r²SCAN+rVV10": {"on_each_member's_sign": {"agree": 4, "disagree": 0}, "on_each_pair's_order": {"agree": 5, "disagree": 0, "too_close_to_tell": 1}, "mean_difference": -0.582, "mean_absolute_difference_as_percent_of_the_mean_size": 15.7, "mean_absolute_difference_in_changes_between_members_as_percent_of_their_mean_size": 19.2}, "RPBE against r²SCAN+rVV10": {"on_each_member's_sign": {"agree": 4, "disagree": 0}, "on_each_pair's_order": {"agree": 3, "disagree": 3}, "mean_difference": -1.92, "mean_absolute_difference_as_percent_of_the_mean_size": 51.7, "mean_absolute_difference_in_changes_between_members_as_percent_of_their_mean_size": 126.2}}}]}